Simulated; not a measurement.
{"formula": "Zn2Si2SbAs3", "space_group": "C2", "property": "point defect", "of": {"defect": "Li on Zn's site"}, "method": {"name": "r²SCAN supercell at one k-point, searched from several starting structures in PBEsol, corrected for its size, and set against HSE06's band edges", "program": "VASP 6.6.1, with our DFT code for the band edges and the permittivity, and pydefect 0.10.1 for the correction", "known_error": "Twenty-four acceptors' levels were 0.26 eV from measured ones on average, and mostly too deep; formation energies were 0.5 eV off for Schottky and Frenkel pairs, nearly all in halides, and a like calculation of neutral oxygen vacancies was 0.8 eV off."}, "notes": ["Charges from +1 to −1 were calculated, in a supercell of 48 atoms whose images lie 10.6 Å apart. There, at one mean-value k-point, away from Γ, VASP relaxed eight defect structures with PBEsol, and then, with r²SCAN, the best at each charge that the defect held. A relaxation stops, often at its first step in the second functional, once it is predicted to gain under 4 meV more in the first or 8 meV in the second, and that gain is counted. One that runs out of steps may have up to 50 meV left. The size correction (after Kumagai and Oba) uses a static permittivity of 13.1 to 13.9 by axis.", "Only the nearest neighbours are listed, so longer bonds may be left out."], "caution": "Some of these results are doubtful; see the notes after them.", "structure": {"cell": {"a": 12.498, "b": 5.71, "c": 5.738, "beta": 116.67}, "sites": [["Zn", "4c", 0.1306, 0, 0.8673], ["Si", "4c", 0.1291, 0.5255, 0.3906], ["Sb", "2a", 0, 0.2702, 0], ["As", "2b", 0, 0.755, 0.5], ["As", "4c", 0.2499, 0.2658, 0.7359]], "relaxed_in": "r²SCAN", "starting_structure": "a calculated one, made by putting other elements into a structure from the Materials Project or the Crystallography Open Database and relaxing it with the learned potential PET-OMat"}, "values": {"host_band_gap_eV": 1.38, "stable_charges": [0, -1], "transition_levels": [{"charges": "0/-1", "above_valence_band_eV": 0.02, "below_conduction_band_eV": 1.36, "kind": "shallow acceptor"}], "formation_energy_with_fermi_level_at_valence_band_top_eV": {"0": 1.21, "-1": 1.24}, "formation_energy_with_fermi_level_in_mid_gap_eV": 0.54, "growth_for_these_energies": {"favours_the_defect": "most", "chemical_potentials_from_elements_at_0_K_eV": {"Li": -1.18, "Zn": -0.29}, "in_equilibrium_with": ["the phases into which the crystal would decompose, in its place", "elemental Sb", "elemental Si", "solid ZnSb₂ (structure by analogy)", "solid ZnSiAs₂ from the Materials Project", "solid LiZnAs from the Materials Project"]}}, "ground_state": {"method": "r²SCAN", "program": "our DFT code", "energy_above_hull_meV_per_atom": 32, "magnetic_order": "none"}, "notes_on_the_results": {"notes": ["Aligned by the mean electrostatic potential, HSE06's valence-band top lies 0.21 eV below r²SCAN's, and its conduction-band bottom 0.15 eV above r²SCAN's, whose gap is 1.02 eV with the supercell's settings. These values leave out spin–orbit coupling, which narrows the ground state's gap by 0.09 eV. Unless it is said below, a deep level stays put while those edges move, so its depth changes by that edge's shift.", "The level (0/−1) is shallow: no deeper state of its hole was found by a search that began in PBEsol, and a hydrogen-like model with a calculated band mass of 0.3 free-electron masses binds it by roughly 0.022 eV.", "At a charge of −1, it has 3 As at 2.44 to 2.47 Å and 1 Sb at 2.61 Å, where Zn had 3 As at 2.44 to 2.48 Å and 1 Sb at 2.60 Å.", "These energies put the crystal 32 meV per atom above its competing phases of other formulas, so it is taken as level with them, which narrows the chemical potentials' range or fixes them.", "With the Fermi level less than 0.15 eV below the conduction-band bottom its energy is below zero, so it would form until it had pushed the Fermi level back.", "The remaining notes are on the crystal's structure and ground state.", "Without spin–orbit coupling, a narrow gap in r²SCAN of a compound of Sb, Te, Hg or Tl can be too wide as well as too narrow."]}, "run_times": {"this_property": ["Our DFT code, r²SCAN single point (8 atoms, 48 k-points): 6 s on 4 vCPUs (AMD EPYC 9R45).", "Our DFT code, HSE06 single point with band energies (8 atoms, 75 k-points, bands at 2 k-points): 1.7 min on 16 vCPUs (AMD EPYC).", "Our DFT code, r²SCAN single point with band energies (8 atoms, 5×5×5 k-mesh, bands at 4 k-points): 13 s on 4 vCPUs (Intel Xeon 6975P-C).", "Our DFT code, r²SCAN DFPT Γ-point phonons, permittivity and Born charges with their ground state (8 atoms, 128 k-points, 432-point k-mesh for the density and further k-points of its own for the field's response): 4.8 min on 16 vCPUs (AMD EPYC).", "pydefect, finite-size charge corrections, 7 runs: 3 s each on 4 vCPUs, summing to 21 s.", "Its runs, timed or not, include those on the perfect crystal, and any on an element, but not those behind its hull of competing phases."]}}